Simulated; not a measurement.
{"formula": "ZnIn5", "space_group": "P-6m2", "property": "orbital make-up of the electronic states", "method": {"name": "r²SCAN, with Löwdin's projections of the states", "program": "our DFT code", "known_error": "In our tests on 61 crystals, our DFT code and VASP agreed within 0.05 eV on a centre and 1 point on a share nine times in ten, but another choice of orbitals often changes a share by 10 to 60% of itself, and typically moves a centre by 0.1 eV, or by 0.3 for an early metal's d and 0.7 for a metal's p."}, "notes": ["Our DFT code projects the states on free atoms' orbitals, made orthogonal by Löwdin's method, and our own script averages over energy, so counts and shares are approximate.", "A shell's centre is the mean energy of the middle 80% of its filled states, over all its element's atoms, and its marks are the means around their 10% and 90% points. Its count includes its share of the bonds, so a formally empty shell has one too.", "In our tests against measurement (in arXiv:1505.05245 and arXiv:2007.11150), r²SCAN put the d states of Zn and Cd 1.6 to 3.2 eV too high.", "Energies are from the Fermi level, and states are counted down to −17 eV. A shell may have gaps between its marks, so its centre is a mean and needn't be a level. Weight in a distant band can pull a mark far out, and the centre too.", "Densities of states are of both spins, and are converged to about 5%, except beside narrow peaks and in dips. Those at the Fermi level are averaged over about 0.1 eV, so beside a steep edge they take in its tail.", "The rest of the states lies in shells that aren't named, such as most elements' outer s, or in no orbital, as between the atoms. Most metals' empty p shells aren't projected on, so their neighbours' counts and shares take in part of that weight.", "These states are calculated without spin–orbit coupling, which would split In 5p."], "structure": {"cell": {"a": 3.315, "c": 15.527}, "sites": [["Zn", "1a", 0, 0, 0], ["In", "1d", "1/3", "2/3", 0.5], ["In", "2g", 0, 0, 0.32], ["In", "2h", "1/3", "2/3", 0.1428]], "relaxed_in": "r²SCAN", "starting_structure": "a calculated one from the Alexandria database"}, "values": {"filled_shells": {"Zn 3d": {"electrons_per_atom": 10.0, "centre_eV": -7.58, "lower_mark_eV": -7.8, "upper_mark_eV": -7.4}, "In 5s": {"electrons_per_atom": 1.3, "centre_eV": -4.55, "lower_mark_eV": -8.5, "upper_mark_eV": -1.0}, "In 5p": {"electrons_per_atom": 1.8, "centre_eV": -3.64, "lower_mark_eV": -7.9, "upper_mark_eV": -0.5}}, "states_at_the_fermi_level_per_eV_per_atom": 0.43, "mean_states_per_eV_per_atom_in_ranges_from_the_fermi_level": {"−1.5 to 0 eV": 0.41, "−0.3 to 0 eV": 0.44, "0 to 0.3 eV": 0.4, "0 to 1.5 eV": 0.45}, "shares_at_the_fermi_level_percent": {"In 5p": 64, "In 5s": 26, "the rest": 10}, "states_at_the_fermi_level_per_eV_per_atom_of_its_element": {"Zn 3d": 0.007, "In 5s": 0.13, "In 5p": 0.33}}, "ground_state": {"method": "r²SCAN", "program": "our DFT code", "energy_above_hull_meV_per_atom": 85, "magnetic_order": "none"}, "notes_on_the_results": {"notes": ["Within 1.5 eV of the Fermi level the density of states, per eV and atom and averaged over about 0.1 eV, is highest (0.54) at +1.35 eV. Within 1.5 eV of the Fermi level it is lowest (0.36) at −1.10 eV."]}, "run_times": {"this_property": ["Our DFT code, r²SCAN single point with density of states (6 atoms, 432 k-points, 2,645-point k-mesh for the density of states): 74 s on 4 vCPUs (Intel Xeon)."]}}